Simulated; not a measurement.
{"film": "amorphous In–Ga–Zn oxide (In:Ga:Zn = 3:1:2)", "defect": "one added H", "method": "Plane-wave PAW DFT in VASP 6.6.1, with the potentials In_d, Ga_d_GW, Zn, O and H, at 450 eV, in a periodic amorphous cell of about 72 metal atoms, made self-consistent at the one k-point (¼, ¼, ¼). Each run begins with a rough one in PBEsol, which in a charged cell gives a BRMIX warning, as it starts from neutral atoms. Every run is a single point at a structure that r²SCAN relaxed in our DFT code, in a cell that a learned potential had quenched. A defect's structure is a minimum from a search about one site. It needn't be the lowest there, nor its charge the stable one. The cell has one defect for about 100 O, and a uniform background cancels any charge. Its O are matched to the perfect film's by the least movement, which also names any vacant site, and a distance from the defect is from the nearest of that site and its H. r²SCAN and LAK are meta-GGAs, and HSE06 is a screened hybrid. A shift is a core electron's binding energy, as XPS sees it, less its element's mean in the perfect cell. An initial-state shift has no hole, and is that of the depth of r²SCAN's 1s level, for the metals too. A shift with the hole comes from the cost in total energy of taking an electron from one atom's O 1s, In 3d, Ga 2p or Zn 2p shell and out of the cell, while the valence electrons relax, without spin, and the atoms and the other core electrons are held. That cost less the 1s level's depth is set against its mean over eight O, or two atoms of that metal, drawn at random from the perfect cell, and the difference is added to the initial-state shift. A defect's cell is aligned with the perfect one on the levels of the half of the atoms that lie furthest from the defect. The atoms described are any hydroxyl's O, the nearest metal to any H on metal and, where electrons are trapped, the nearby metal or pair of metals whose spheres gain most s electrons in r²SCAN. Beside an H, those must also match the metals that hold the electrons in our DFT code. If that leaves no O or no metal, the most changed one is added, which is that within 4 Å whose 1s level the defect moves most, up or down. In, Ga and Zn count as bonded to O within 2.65, 2.35 and 2.5 Å, and to H within 2.45, 2.2 and 2.25, and H to O within 1.3.", "film's_making": "The film is modelled by 7 cubic, periodic and stoichiometric cells of 168 atoms, with no surface and no hydrogen of their own. A learned potential cooled each from a melt, at 10 K/ps from 1,900 to 700 K, at no pressure. 1 more of this film's cells was dropped for beginning to crystallise. r²SCAN relaxed the cells to zero pressure, though a cube keeps a shear stress of about 1 GPa, and aged them: it put a vacancy (neutral, and +2) or a proton at each O, or a hydride beside each metal atom, relaxed, undid that and relaxed again, and kept any form that was over 0.04 eV lower with no O–O or metal–metal bond. A wider search can still find lower ones. A sputtered or ALD film isn't made so, and its structure may differ.", "known_errors": "An initial-state shift can have the wrong sign beside a defect: in our first 450 or so defects, r²SCAN's hole added 0.4 to 1.0 eV at a hydroxyl, and took 0.3 to 1.0 eV from a metal with trapped electrons, 0.2 ± 0.1 from a hydride's metal and 0.1 ± 0.2 from an O beside a vacancy. Beside a charged defect that was alone, with no free carriers, the shifts would be roughly 0.2 eV higher for each positive charge and lower for each negative one, which can be 100% of them, and that isn't added. The few drawn atoms leave the zero of the shifts with a hole unsure by about 0.04 eV, or 8% of a shift of 0.5 eV. In five defects' cells, a cutoff of 600 eV or four k-points moved r²SCAN's shifts by at most 0.01 eV, or 2% of their mean size. Between gases, such shifts were within about 5% of those of PySCF with all electrons, though each metal had only two or three gases. No larger cell was tried, and no second code has repeated a film.", "lab_check": "Against hydroxyls' measured O 1s shifts in eight crystalline hydroxides and oxyhydroxides, r²SCAN's were 14% (0.16 eV) off on average, mostly too small, which passes our bar of 25%. LAK's and HSE06's were 12% off. In amorphous InGaZnO₄, ZnGa₂O₄ and ZnAl₂O₄, seven separations of O 1s from a metal's line, less the same in that metal's own oxide, were 92% (0.23 eV) off in r²SCAN, which misses that bar, though the sources themselves scatter by 0.1 to 0.3 eV. The shifts of metal–metal bonds in GaSe and InSe had the right sign and were 33% too small, but are too few for a test. No shift at a vacancy or a hydride was checked.", "series": "XPS shifts: added H atoms in amorphous In–Ga–Zn oxide (In:Ga:Zn = 3:1:2)", "cell": {"name": "cell 7, site 103", "atoms_with_no_defect": "In36 Ga12 Zn24 O96", "side_Å": 12.89, "film's_density_g/cm³": 6.19}, "charge": "−1", "hydrogen_is": "a hydroxyl", "atoms_within_4_Å_of_the_defect_or_described_below,_by_their_numbers_in_this_cell,_xyz_in_Å": "H 168: 0.00 0.00 0.00; O 144: -0.20 0.79 -0.54; O 140: 0.73 -0.91 1.65; O 103: 1.43 -1.19 -1.24; Ga 46: 0.47 2.15 0.49; O 99: -1.84 -1.33 -0.38; In 27: 0.47 0.27 -2.55; In 5: -1.53 -1.48 1.77; In 24: 2.68 -0.55 0.54; O 102: -0.56 1.88 1.99; O 113: 2.08 1.48 1.23; Ga 45: -2.66 0.14 -1.33; In 10: -0.41 -2.63 -1.34; In 8: 0.78 0.67 3.00; O 92: -1.58 0.82 -2.74; O 129: -3.20 1.29 0.05; O 78: -0.12 -3.46 0.68; O 81: 1.77 2.17 -2.30; Zn 60: 1.20 -2.88 2.09; O 116: -0.51 -1.74 -3.32; O 122: 0.44 3.85 -0.08; O 137: -2.84 -0.14 2.74; In 31: -2.66 2.09 2.04; Zn 62: -4.40 -0.50 -2.87", "about_this_form": ["A wider search in r²SCAN has since found a lower form at this site and charge.", "In r²SCAN this form's highest filled level lies over the conduction edge or within 0.3 eV of it, so in a larger cell the band may take its electrons.", "Its H is bonded as at charge +1, and metals nearby trap the two further electrons. Except in Ga-rich films with no In, such forms nearly always lie over their site's form at +1 in HSE06, even with the Fermi level at the conduction edge."], "atoms": [{"line": "O 1s of atom 144", "is": "a hydroxyl's O", "neighbours_(and_how_many_O_each_metal_has)": "Ga at 1.83 Å (4 O), In at 2.19 Å (6 O); H at 0.973 Å", "from_the_defect_Å": 0.97, "in_the_perfect_film": "Ga at 1.83 Å (4 O), Ga at 1.83 Å (4 O), In at 2.16 Å (6 O)", "moved_from_there_Å": 0.81, "initial-state_shift_in_r²SCAN_eV": 0.57, "of_which_the_change_from_the_perfect_film_eV": 0.45, "shift_with_the_hole_eV": {"r²SCAN": 1.52, "LAK": 1.64, "HSE06": 1.53}}, {"line": "Ga 2p of atom 45", "is": "a metal with a share of the trapped electrons", "neighbours": "O at 1.88, 1.90 and 1.93 Å; nearest metal Zn at 2.41 Å", "from_the_defect_Å": 2.97, "in_the_perfect_film": "O at 1.81, 1.82, 1.83 and 1.88 Å; nearest metal Ga at 3.13 Å", "moved_from_there_Å": 0.66, "s_electrons_gained_in_r²SCAN": 0.09, "initial-state_shift_in_r²SCAN_eV": -0.18, "of_which_the_change_from_the_perfect_film_eV": 0.01, "shift_with_the_hole_eV": {"r²SCAN": -0.76, "LAK": -0.83, "HSE06": -0.88}}, {"line": "Zn 2p of atom 62", "is": "a metal with a share of the trapped electrons", "neighbours": "O at 2.05, 2.11, 2.11 and 2.33 Å; nearest metal Ga at 2.41 Å", "from_the_defect_Å": 5.27, "in_the_perfect_film": "O at 1.94, 2.04, 2.04, 2.04 and 2.29 Å; nearest metal In at 2.91 Å", "moved_from_there_Å": 0.28, "s_electrons_gained_in_r²SCAN": 0.09, "initial-state_shift_in_r²SCAN_eV": 0.37, "of_which_the_change_from_the_perfect_film_eV": 0.22, "shift_with_the_hole_eV": {"r²SCAN": -0.38, "LAK": -0.45, "HSE06": -0.48}}], "other_atoms_within_4_Å": {"columns": "the atom (and its neighbours), its distance from the defect in Å, its initial-state shift in r²SCAN, and the change in that from the perfect film, in eV", "rows": ["O 140 (In3Zn) 2.02 0.24 0.34", "O 103 (In4) 2.23 -0.11 0.05", "Ga 46 (4 O) 2.25 -0.02 -0.03", "O 99 (In2GaZn) 2.30 0.51 -0.16", "In 27 (6 O) 2.61 0.08 -0.02", "In 5 (5 O) 2.77 0.60 -0.06", "In 24 (6 O) 2.79 0.34 0.28", "O 102 (In2Ga) 2.79 -0.35 -0.31", "O 113 (In2GaZn) 2.83 0.28 0.01", "In 10 (6 O) 2.98 0.02 0.01", "In 8 (5 O) 3.17 -0.06 -0.06", "O 92 (In2Ga, was InGaZn) 3.27 -0.47 -0.37", "O 129 (InGa2) 3.45 -0.05 -0.17", "O 78 (In3Zn) 3.53 -0.21 -0.07", "O 81 (In3Zn) 3.62 -0.23 0.15", "Zn 60 (6 O, was 5 O) 3.75 -0.14 0.02", "O 116 (In3Zn) 3.79 0.03 -0.06", "O 122 (InGaZn) 3.88 0.30 0.16", "O 137 (In3Zn) 3.95 0.40 0.18", "In 31 (6 O) 3.95 -0.46 0.02"]}, "initial-state_shifts_in_r²SCAN_of_the_cell's_95_O_other_than_a_hydroxyl's": {"mean_change_from_the_perfect_film_of_the_12_within_4_Å_eV": -0.02, "greatest_eV": {"here": 0.87, "at_the_same_sites_in_the_perfect_film": 0.93}, "number_over_+0.8_eV": {"here": 2, "at_the_same_sites_in_the_perfect_film": 1}}, "rough_addition_to_the_shifts_beside_the_defect_if_it_were_alone,_with_no_background_or_free_carriers,_as_a_point_charge_in_the_film's_calculated_static_permittivity_eV": -0.19, "mean_seconds_for_one_hole_on_16_vCPUs,_with_the_last_two_starting_from_r²SCAN's_orbitals": {"the start in PBEsol": 344, "r²SCAN": 592, "LAK": 886, "HSE06": 3106}, "run_times": ["r²SCAN ground state, with core levels and field gradients, in VASP, 2 runs (168 to 169 atoms): 559 to 721 s each on 16 vCPUs (AMD EPYC).", "single points with a core hole in r²SCAN, then LAK, then HSE06, in VASP, 3 runs (169 atoms): 3,351 to 6,117 s each on 16 vCPUs (AMD EPYC, Intel Xeon).", "LAK ground state, with core levels and field gradients, in VASP (169 atoms): 1,171 s on 16 vCPUs (AMD EPYC).", "HSE06 ground state, with core levels and field gradients, in VASP (169 atoms): 2,491 s on 16 vCPUs (AMD EPYC)."]}